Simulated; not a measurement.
{"step": "MoO2Cl2* → MoO2Cl* + Cl*", "covered_by": "B*, 18 in the cell, or 16.2 a nm²", "face": "Mo(321)", "about": "Part of a network of reactions for the thermal atomic layer deposition of Mo on itself. The slab was cut from the crystal at rev-vdW-DF2's lattice (a = 3.149 Å), and is 8.2 Å thick, with its lowest 45% of atoms held. It has narrow (110) terraces, between close-packed steps. In rev-vdW-DF2's tests of this slab with Cl, CO and an adatom, a finer k-mesh than the energies' moved an energy of adsorption by up to 0.02 eV (0.9%), a wider cell (where the site was the same) by 0.010 eV (0.5%), and more held layers by 0.007 eV (0.4%), where the percentages are of those energies' mean size.", "method": "Plane-wave PAW DFT in our DFT code. rev-vdW-DF2 made the structures and vibrations, from starts that learned potentials proposed, and r²SCAN+rVV10, optB88-vdW and RPBE are single points on those structures. optB88-vdW is close kin to rev-vdW-DF2, so their agreement shows little. RPBE has no dispersion, so it binds large fragments too weakly, to the slab and to each other. A star marks what is adsorbed. Energies are electronic, with no zero-point energy unless they say so. PET-MAD ran with D3 dispersion. The slab is Mo66, with its lowest 30 atoms held, in a cell of 1.11 nm² by 27.5 Å, with a dipole correction. Its k-mesh is 2×2 shifted for structures and 3×3 for energies, which are extrapolated from a Gaussian smearing of 0.2 eV. Each energy had a search for lower electronic states. rev-vdW-DF2's also tested for a magnet, and the other methods have spin only where it found one. In a bond or a structure the slab's atoms are marked (s) and the layer's (l), and z is from the slab's highest atom under the layer alone. Atoms count as bonded within 1.22 times the sum of their covalent radii plus 0.1 Å, and hollows of different stacking aren't told apart. Wavenumbers are with the slab held still, so by the reduced mass the stretch of a bond to one of its atoms is too low, by up to about half where that atom is much the lighter. The layer is held still too, so the stretch of a heavy atom's bond to one of its light atoms can be several times too low. The layer serves as the surface. Its atoms stay near their places in the lowest arrangement found in which all touch the slab, and none of the slab's moves by over about 1.8 Å. Each energy is taken against that layer alone. Whatever the equation names is added to the whole layer. Whether such a layer would form, or last at a process's temperature, isn't tested here. Each reactant and product is at its lowest found, in a cell of its own with the whole layer.", "the_layer_alone_in_rev-vdW-DF2": {"copies_by_their_bonds": {"B to 3 Mo": 10, "B to 4 Mo": 6, "B to 5 Mo": 2}, "contacts_of_bonding_length_between_copies": {"B–B": 26}, "it_rebuilds_the_face": "It moves atoms of the slab by up to about 1.2 Å."}, "search": "The learned potential PET-MAD began 18 scans and 40 guesses with the bonds half made, and refined the lowest. Another search began from a low pose of MoO2Cl2* that DFT had relaxed, and DFT also tried pulling that apart. DFT tried only the lowest few paths, and a lower one may exist. Moves between sites are taken to be faster than the step.", "known_errors": ["Against 15 barriers of small molecules on Ru, Rh, Ir and NiAl, derived from measurements (three are those of functionals that match molecular beams, one of them RPBE), the mean absolute error was 0.41 eV (46% of the mean size) in rev-vdW-DF2, 0.50 (55%) in r²SCAN+rVV10, 0.35 (39%) in optB88-vdW and 0.16 (18%) in RPBE. On average rev-vdW-DF2 put the 7 from the gas 0.56 eV (77%) too low, the 5 splittings on the surface 0.29 eV (31%) too low and the 3 recombinations 0.28 eV (22%) too high. In rev-vdW-DF2, 29 differences between them of over 0.2 eV (0.87 on average) were 58% off, and 86% had the right sign. So rev-vdW-DF2 missed our pass mark (0.2 eV and 25%, with differences under 50% off and 85% right in sign). RPBE met it. Trends between faces are barely tested. No measured case had a halogen, a precursor or a large ligand, or was on Mo or a silicide.", "In all 26 whole reactions that were checked against tabulated enthalpies (of metal halides, carbonyls and RuO₄), all four methods put the way from the gaseous precursor to the film too far uphill, by a mean 1.6 to 1.9 eV a molecule (47% to 57% of the mean size). Their spread doesn't show this error, and how it's shared among the steps is unknown.", "That check is of clean faces. Among spectators only two values were checked, water's binding among O on Ru and CO's barrier to burning among O on Rh (with 0.44 of a layer, against the measured 0.5), and the mean absolute error was 0.18 eV (20% of the mean size) in rev-vdW-DF2, 0.33 (37%) in r²SCAN+rVV10, 0.18 (21%) in optB88-vdW and 0.27 (30%) in RPBE. These are too few for a pass.", "A lower arrangement may exist. A fragment that is no step's reactant has seldom had such a start.", "Of 161 random states and tops on covered faces, a search twice as long from another seed found one lower by over 0.1 eV for 29 (18%), by 1.12 eV at most, and only a higher one for 25. It found one for 1 of the 2 that had none.", "In 14 random cases with no spin in the narrower cells, VASP's r²SCAN+rVV10 gave the saddles' heights over their two ends within 0.008 eV of this program's on average (1.0% of their mean size), and 0.04 eV at worst."], "outcome": "The top is a saddle that was converged on DFT's forces, with a negative curvature along its mode. DFT relaxations from its two sides gave the structures before and after it. Those could stop at 0.05 eV/Å, so either may be a shelf and no true minimum.", "top_above_the_reactants_eV": {"covered": {"rev-vdW-DF2": 0.66, "r²SCAN+rVV10": 0.76, "optB88-vdW": 0.64, "RPBE": 0.73, "range": "0.12 eV, 17% of their mean size (0.12 eV without RPBE)"}}, "top_above_the_free_molecule_eV": {"covered": {"rev-vdW-DF2": -2.76, "r²SCAN+rVV10": -2.85, "optB88-vdW": -2.82, "RPBE": -1.17, "range": "1.68 eV, 70% of their mean size (0.09 eV without RPBE)", "signs": "agree"}}, "rates": {"about": "By transition-state theory, at kT/h over the highest in free energy of the top and the two sides, with no tunnelling, diffusion or count of equivalent paths. Where two fragments meet, a constant is per site, and is to be multiplied by both coverages. The adsorbate's atoms vibrate harmonically on a rigid slab, with imaginary modes and those under 50 cm⁻¹ raised to that, which understates the entropy of what is loosely bound. They leave out the layer's own vibrations and the entropy of its arrangements. The products apart have no energy here, so no rise to them is counted.", "°C": [200, 300, 400], "forward": {"rev-vdW-DF2_zero_point_change_to_the_top_eV": -0.02, "rev-vdW-DF2_prefactor_over_the_top_at_300_°C_per_s": "5.7e+12", "log10_rate_constant_per_s": {"rev-vdW-DF2": [5.8, 7.1, 7.9], "r²SCAN+rVV10": [4.8, 6.2, 7.2], "optB88-vdW": [6.1, 7.3, 8.1], "RPBE": [5.2, 6.5, 7.5], "range": [1.3, 1.1, 0.9], "range_without_RPBE": [1.3, 1.1, 0.9]}}, "from_the_gas": {"about": "Of an ideal gas that is trapped at every collision, and then either leaves or takes this step, on 15 sites a nm².", "collisions_per_site_and_s_at_10_Pa": [5700.0, 5200.0, 4800.0], "log10_chance_per_collision": {"rev-vdW-DF2": [0.0, 0.0, 0.0], "r²SCAN+rVV10": [0.0, 0.0, 0.0], "optB88-vdW": [0.0, 0.0, 0.0], "RPBE": [0.0, 0.0, 0.0], "range": [0.0, 0.0, 0.0], "range_without_RPBE": [0.0, 0.0, 0.0]}}}, "in_rev-vdW-DF2": {"apart": {"MoO2Cl2*": "Mo to 2 B and 2 Mo; Cl to 1 Mo; O to 1 B; O to 1 Mo"}, "along_the_path": {"before": {"eV_against_the_top_on_the_structures_mesh": -0.38, "parting_Mo1–Cl2_Å": 2.47, "bonded": "Mo to 2 B and 1 Mo; Cl to 1 Mo (×2); O to 1 B"}, "top": {"eV_against_the_top_on_the_structures_mesh": 0.0, "parting_Mo1–Cl2_Å": 3.23, "bonded": "Mo to 2 B and 1 Mo; Cl to 2 Mo; Cl to 1 Mo; O to 1 B"}, "after": {"eV_against_the_top_on_the_structures_mesh": -0.23, "parting_Mo1–Cl2_Å": 4.23, "bonded": "Mo to 1 B and 1 Mo; Cl to 3 Mo; Cl to 1 Mo; O to 1 B"}}, "at_the_top": {"bonds_to_the_slab_Å": {"Mo1–B(l)": [2.12, 2.78], "Mo1–Mo(s)": [2.87], "Cl2–Mo(s)": [2.53, 2.87], "Cl3–Mo(s)": [2.43], "O5–B(l)": [1.4]}, "own_bonds_Å": {"Mo1–Cl3": 2.45, "Mo1–O4": 1.68, "Mo1–O5": 1.91}, "bader_charge_e": -1.36, "bader_charges_e": {"Mo1": 1.75, "Cl2": -0.57, "Cl3": -0.52, "O4": -0.71, "O5": -1.3}, "work_function_eV": {"the_layer_alone": 5.0, "with_it": 5.39}, "wavenumbers_cm-1": "102i 63 101 116 126 167 201 215 234 246 281 316 465 760 980", "structure_Å": "Mo1 0.00 0.00 2.28; Cl2 -2.23 2.24 1.61; Cl3 1.21 2.10 2.62; O4 0.88 -0.81 3.46; O5 -1.48 -1.09 1.75; Mo(s) 1.69 1.32 0.37; B(l) 0.02 0.17 -0.50; B(l) 1.01 -0.79 0.59; Mo(s) -2.78 4.21 -0.40; Mo(s) -0.83 2.23 -0.49; B(l) -1.83 -1.70 0.54"}}, "notes": ["On the clean face's lowest proposed path DFT found no saddle, as it only falls towards the products, so there is no top to compare."], "doubts": ["Some of these results are doubtful; see the notes after them."], "notes_on_the_results": {"doubts": ["On PET-MAD 27 of 112 starts of MoO2Cl2* broke up, so it may split as it lands. Its state is only the lowest that stayed whole.", "In rev-vdW-DF2 2 of 5 starts of MoO2Cl2* on the clean face didn't stay as they were. The lowest of those became MoO2Cl* + Cl*, 0.04 eV above the given state, which may be short-lived.", "On PET-MAD 71 of 112 starts of MoO2Cl2* on the clean face broke up, so it may split as it lands. Its state is only the lowest that stayed whole."]}, "run_times": ["a search for a fragment's layers with the learned potential PET-MAD (92 atoms): 2,033 s on 16 vCPUs (AMD EPYC).", "anneals by molecular dynamics, and relaxations with a learned potential, and not DFT (84 atoms): 122 s on one shared H100.", "relaxations with a learned potential, and not DFT (84 atoms): 2 s on one shared H100.", "rev-vdW-DF2 relaxation of a slab in our DFT code, 5 runs (84 atoms): 81 to 237 s each on 16 vCPUs (AMD EPYC, Intel Xeon).", "rev-vdW-DF2 single point on a slab in our DFT code, with a search for lower electronic states, 4 runs (84 to 89 atoms): 67 to 704 s each on 16 vCPUs (AMD EPYC, Intel Xeon).", "a search for a fragment's poses with the learned potential PET-MAD (89 atoms): 1,005 s on 16 vCPUs (AMD EPYC).", "a search for a step's saddles with the learned potential PET-MAD, 2 runs (89 atoms): 1,200 to 1,683 s each on 16 vCPUs (AMD EPYC, Intel Xeon).", "rev-vdW-DF2 search for a saddle and its ends in our DFT code, with the learned potential PET-MAD choosing the steps, 3 runs (89 atoms): 460 to 1,921 s each on 16 vCPUs (AMD EPYC, Intel Xeon).", "r²SCAN+rVV10 single point on a slab in our DFT code, with a search for lower electronic states, 2 runs (84 to 89 atoms): 228 to 250 s each on 16 vCPUs (AMD EPYC).", "optB88-vdW single point on a slab in our DFT code, with a search for lower electronic states, 2 runs (84 to 89 atoms): 96 to 102 s each on 16 vCPUs (AMD EPYC).", "RPBE single point on a slab in our DFT code, with a search for lower electronic states, 2 runs (84 to 89 atoms): 73 to 118 s each on 16 vCPUs (Intel Xeon).", "rev-vdW-DF2 force constants of an adsorbate by finite differences in our DFT code (89 atoms): 517 s on 16 vCPUs (AMD EPYC)."]}